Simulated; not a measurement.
{"formula": "SnS", "space_group": "Pnma", "property": "core-level binding energy in X-ray photoemission", "of": {"line": "Sn 3d5/2"}, "method": {"name": "HSE06 without the valence electrons' spin–orbit coupling, with a core electron taken out of one atom in a supercell of 64 atoms, and the valence electrons relaxed (ΔSCF)", "program": "dft", "known_error": "In our tests without moments, this calculation in HSE06 put 15 measured lines of elements past Ti too low by 0.4 to 2.8 eV, so only differences between one element's crystals should be set against measurements."}, "notes": ["The hole leaves the supercell charged. The DFT code adds 0.14 eV for its periodic images, with the electrons' permittivity of 11.4 to 13.3 that it gives in r²SCAN.", "Counted from the valence band's top, an energy tells as much of that top as of the atom's charge, and a spectrum that is counted from the Fermi level would lie higher.", "The energies are the calculation's own, with no measured line to set their scale. In the supercell, the DFT code's search for a lower state of the electrons was off. Satellites, vibrations and surfaces are left out."], "caution": "The crystal's structure or ground state is in some doubt; see the notes after the results.", "values": {"binding_energy_from_the_valence_band_top_eV": 482.9, "counted_from": "the valence band's top"}, "structure": {"cell": {"a": 11.176, "b": 3.956, "c": 4.444}, "sites": [["Sn", "4c", 0.1186, 0.25, 0.1289], ["S", "4c", 0.3501, 0.25, 0.0154]], "relaxed_in": "r²SCAN+rVV10", "starting_structure": "a measured one from the Crystallography Open Database"}, "ground_state": {"method": "r²SCAN+rVV10", "program": "dft", "energy_above_hull_meV_per_atom": 0, "magnetic_order": "none"}, "notes_on_the_results": {"notes": ["The same calculation in plain r²SCAN gives 485.45 eV. Part of that difference is the core's own, and alike in all of the element's crystals.", "The energies include +0.06 eV, by which a finer search of the k-points moves their zero in the ground state's own functional.", "The remaining notes are on the crystal's structure and ground state.", "At its size, the gap in r²SCAN+rVV10 is typically 20 to 40% too narrow, by our tests, and can be under half the real one."]}, "run_times": {"this_property": ["HSE06 single point (8 atoms, 72 k-points): 15 s on 16 vCPUs (AMD EPYC).", "r²SCAN DFPT permittivity and Born charges with their ground state (8 atoms, 168 k-points, 440-point k-mesh for the density and further k-points of its own for the field's response): 51 s on 16 vCPUs (AMD EPYC).", "pydefect, image-charge correction: 2 s on 4 vCPUs (AMD EPYC).", "HSE06 ΔSCF core-level binding energy from a ground state and a spin-polarised core-hole run (64 atoms, 9 k-points): 62 min on 32 vCPUs (Intel Xeon).", "r²SCAN+rVV10 single point (8 atoms, 72 k-points): 7 s on 4 vCPUs (AMD EPYC).", "r²SCAN single point (8 atoms, 72 k-points): 6 s on 4 vCPUs (AMD EPYC).", "r²SCAN ΔSCF core-level binding energy from a ground state and a spin-polarised core-hole run (64 atoms, 9 k-points): 2.0 min on 16 vCPUs (AMD EPYC).", "Together these used 34 vCPU-hours."]}}